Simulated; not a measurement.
{"material": "AuIn₂ on 4H-SiC(0001)", "family": "contacts to silicon carbide", "design": {"semiconductor": "4H-SiC", "face": "(0001)", "contact": "AuIn2"}, "name": "AuIn₂ on 4H-SiC(0001)", "semiconductor": "4H-SiC", "semiconductor_face": "(0001)", "contact": "AuIn2", "contact_structure": "relaxed from COD 9009001", "contact_space_group": "Fm-3m", "spin": "none, so any magnetic order is left out", "terminating_element": null, "segregated_element": null, "method": "Periodic cells of alternating semiconductor and contact, each with two interfaces and its own orientation of the contact, which takes the strain. The learned potential PET-MAD chose each cell's endings and arrangement. Our DFT code then relaxed all but the semiconductor's middle in r²SCAN (PAW, 480 eV). A barrier joins r²SCAN's Fermi level to the bulk's HSE06 band edges through the electrostatic potential in that middle, with spin–orbit coupling in the valence edge. It is the named face's, and the interface energy is the mean of that face's and the opposite one's. The interface energy is against the bulk semiconductor and the strained contact, whose strain energy is the learned potential's, at the chemical potentials given, which are in the middle of any range that is left free, and against the pure element for any added atoms. That with no reservoir has each cell at the potentials that favour it least, of those that the two crystals allow. A relaxation has settled once its forces are under 0.12 eV/Å and the next step promises under 0.03 eV, or once they are under 0.35 eV/Å and two steps have gained under 0.03 eV.", "check_against_measurements": {"summary": "This method failed its comparison with measurements on such contacts. Against 8 published barriers of cleanly laid or reacted contacts on bare 6H-SiC, it was 0.39 eV off (root mean square), and 0.18 eV too high on average. Seven more, on oxygen-covered 3C-SiC, were 0.71 eV too low. Over all 15, the difference between two contacts was 0.51 eV off, which is worse than the 0.41 eV of predicting none, and had the right sign in only 12 of 23 pairs that differ by 0.2 eV or more. Most compounds, and interface energies, are unchecked. The calculated gaps are 0.11 to 0.14 eV under the measured ones in Hara's thesis (Kyoto University). So these values are this method's, and aren't known to be a real contact's.", "properties": {}}, "notes": ["on this polar face the barrier is rough, as the potential's slope in the semiconductor's middle is followed in a straight line to the face", "every interface is clean and at 0 K; the search lets the outer 3 to 4 Å of each crystal mix, which for a reactive metal can take up most or all of the contact, as that may be only 11 Å thick", "the search is short and can miss the lowest arrangement, and the barriers have no image lowering or band bending", "the k-mesh is shifted to leave out the zone's centre, so states at a band's very edge aren't sampled; a negative barrier means that the Fermi level lies in the band, and its size is rough", "VASP supplied the band edges' small steps from the k-mesh to the true extrema, and the spin–orbit shift", "the search could add or remove outer atoms, so the element that meets the contact needn't be the one that usually ends this face"], "electron_barrier_eV": 1.46, "hole_barrier_eV": 1.68, "hse06_band_gap_eV": 3.14, "interface_energy_J_per_m2": 1.99, "interface_energy_with_no_reservoir_J_per_m2": 2.3, "values_are": "means over the cells", "cells_without_a_result": 0, "barrier_standard_error_eV": 0.19, "barrier_standard_error_is": "from the 0.27 eV by which such a contact's cells usually scatter", "chemical_potentials_against_the_elements_eV": {"Si": -0.36, "C": -0.36, "Au": -0.47, "In": -0.23}, "cells": [{"contact_face": "(111)", "contact_strains_percent": [-0.7, -0.7], "area_angstrom2": 73.7, "formula": "C72Au17In27Si78", "electron_barrier_eV": 1.46, "hole_barrier_eV": 1.67, "interface_energy_J_per_m2": 1.92, "rough_electron_barrier_at_the_opposite_face_eV": 1.74, "k_mesh": [4, 4, 1], "largest_force_eV_per_angstrom": 0.079, "relaxation_settled": true, "thickest_mixed_layer_angstrom": 0.0, "contact_atoms": 44, "contact_atoms_over_3.6_angstrom_from_the_semiconductors": 25, "structure_from_the_learned_potential": {"lattice_angstrom": [[9.227, 0.0, 0.0], [-4.614, 7.991, 0.0], [1.17, 2.932, 35.6]], "species": ["In", "In", "In", "In", "Au", "Au", "Au", "Au", "In", "In", "In", "Si", "Si", "Si", "Si", "Si", "Si", "C", "C", "C", "C", "C", "C", "C", "C", "C", "Si", "Si", "Si", "Si", "Si", "Si", "Si", "Si", "Si", "C", "C", "C", "C", "C", "C", "C", "C", "C", "Si", "Si", "Si", "Si", "Si", "Si", "Si", "Si", "Si", "C", "C", "C", "C", "C", "C", "C", "C", "C", "Si", "Si", "Si", "Si", "Si", "Si", "Si", "Si", "Si", "C", "C", "C", "C", "C", "C", "C", "C", "C", "Si", "Si", "Si", "Si", "Si", "Si", "Si", "Si", "Si", "C", "C", "C", "C", "C", "C", "C", "C", "C", "Si", "Si", "Si", "Si", "Si", "Si", "Si", "Si", "Si", "C", "C", "C", "C", "C", "C", "C", "C", "C", "Si", "Si", "Si", "Si", "Si", "Si", "Si", "Si", "Si", "C", "C", "C", "C", "C", "C", "C", "C", "C", "Si", "Si", "Si", "Si", "Si", "Si", "Si", "Si", "Si", "C", "C", "C", "C", "C", "C", "C", "C", "C", "Si", "Si", "Si", "Si", "Si", "Si", "Si", "Si", "Si", "Au", "Au", "Au", "Au", "Au", "In", "In", "In", "In", "In", "In", "In", "In", "Au", "Au", "Au", "Au", "In", "In", "In", "In", "In", "In", "In", "In", "Au", "Au", "Au", "Au", "In", "In", "In", "In"], "cartesian_positions_angstrom": [[-1.362, 1.724, -12.689], [1.204, 5.566, -12.726], [5.777, 5.538, -12.748], [3.713, 1.404, -12.794], [3.486, 7.018, -12.158], [-1.061, 6.846, -11.56], [5.489, 3.079, -11.276], [0.673, 3.169, -11.264], [2.982, 2.011, -10.108], [-1.548, 4.442, -10.165], [-3.374, 7.27, -10.097], [3.004, 7.024, -9.74], [4.263, 4.694, -9.744], [-0.362, 1.498, -9.722], [0.522, 7.136, -9.737], [6.38, 1.388, -9.721], [1.784, 4.759, -9.699], [-0.026, 1.762, -7.87], [3.067, 1.776, -7.857], [4.592, 4.446, -7.883], [-1.543, 4.439, -7.896], [6.157, 1.75, -7.872], [1.538, 4.448, -7.851], [0.038, 7.099, -7.897], [3.09, 7.094, -7.82], [-3.08, 7.102, -7.84], [1.537, 0.877, -7.263], [-1.541, 6.214, -7.314], [6.153, 3.553, -7.308], [3.074, 3.54, -7.236], [4.601, 0.89, -7.266], [-0.02, 3.554, -7.288], [4.641, 6.215, -7.222], [7.686, 0.88, -7.191], [1.546, 6.212, -7.19], [1.541, 6.214, -5.32], [4.612, 0.885, -5.36], [3.077, 3.552, -5.343], [4.617, 6.211, -5.332], [7.689, 0.883, -5.318], [6.149, 3.55, -5.382], [-1.526, 6.218, -5.379], [1.534, 0.893, -5.352], [0.001, 3.55, -5.37], [3.083, 7.098, -4.709], [6.145, 1.78, -4.728], [4.619, 4.435, -4.726], [-3.065, 7.103, -4.734], [0.004, 1.781, -4.724], [-1.538, 4.442, -4.746], [-0.005, 7.103, -4.724], [3.074, 1.774, -4.728], [1.535, 4.431, -4.721], [3.076, 7.103, -2.836], [6.152, 1.776, -2.836], [4.614, 4.44, -2.836], [-3.076, 7.103, -2.836], [0.0, 1.776, -2.836], [-1.538, 4.44, -2.836], [0.0, 7.103, -2.836], [3.076, 1.776, -2.836], [1.538, 4.44, -2.836], [0.0, 0.0, -2.205], [7.69, 2.664, -2.205], [6.152, 5.327, -2.205], [-1.538, 7.991, -2.205], [1.538, 2.664, -2.205], [0.0, 5.327, -2.205], [1.538, 7.991, -2.205], [4.614, 2.664, -2.205], [3.076, 5.327, -2.205], [0.0, 0.0, -0.312], [7.69, 2.664, -0.312], [6.152, 5.327, -0.312], [-1.538, 7.991, -0.312], [1.538, 2.664, -0.312], [0.0, 5.327, -0.312], [1.538, 7.991, -0.312], [4.614, 2.664, -0.312], [3.076, 5.327, -0.312], [3.076, 7.103, 0.312], [6.152, 1.776, 0.312], [4.614, 4.44, 0.312], [-3.076, 7.103, 0.312], [0.0, 1.776, 0.312], [-1.538, 4.44, 0.312], [0.0, 7.103, 0.312], [3.076, 1.776, 0.312], [1.538, 4.44, 0.312], [3.076, 7.103, 2.199], [6.152, 1.776, 2.199], [4.614, 4.44, 2.199], [-3.076, 7.103, 2.199], [0.0, 1.776, 2.199], [-1.538, 4.44, 2.199], [0.0, 7.103, 2.199], [3.076, 1.776, 2.199], [1.538, 4.44, 2.199], [1.538, 6.215, 2.83], [4.614, 0.888, 2.83], [3.076, 3.552, 2.83], [4.614, 6.215, 2.83], [7.69, 0.888, 2.83], [6.152, 3.552, 2.83], [-1.538, 6.215, 2.83], [1.538, 0.888, 2.83], [0.0, 3.552, 2.83], [1.539, 6.219, 4.728], [4.614, 0.89, 4.728], [3.077, 3.554, 4.73], [4.615, 6.216, 4.729], [7.69, 0.889, 4.728], [6.152, 3.552, 4.729], [-1.537, 6.216, 4.728], [1.54, 0.888, 4.728], [-0.0, 3.555, 4.728], [3.076, 7.104, 5.35], [6.152, 1.776, 5.348], [4.615, 4.441, 5.349], [-3.074, 7.104, 5.348], [0.001, 1.778, 5.344], [-1.538, 4.442, 5.352], [0.0, 7.105, 5.348], [3.077, 1.778, 5.351], [1.537, 4.443, 5.347], [-0.0, 1.778, 7.232], [1.538, 4.444, 7.24], [6.152, 1.775, 7.241], [-3.07, 7.102, 7.24], [0.002, 7.102, 7.243], [-1.537, 4.442, 7.249], [3.076, 7.101, 7.247], [3.079, 1.78, 7.248], [4.614, 4.438, 7.244], [1.534, 2.67, 7.865], [7.689, 2.661, 7.868], [-4.607, 7.993, 7.859], [0.003, 5.329, 7.878], [1.537, 7.994, 7.873], [-1.536, 7.991, 7.868], [6.149, 5.33, 7.874], [3.076, 5.322, 7.875], [4.622, 2.665, 7.878], [7.683, 2.658, 9.758], [1.529, 2.678, 9.754], [-4.601, 7.995, 9.743], [-0.001, 5.332, 9.787], [1.536, 7.992, 9.776], [-1.536, 7.992, 9.767], [-3.081, 5.335, 9.781], [3.069, 5.32, 9.781], [4.627, 2.664, 9.785], [-1.543, 4.435, 10.379], [3.086, 7.108, 10.362], [3.07, 1.784, 10.365], [-0.002, 1.776, 10.402], [-0.001, 7.112, 10.414], [4.614, 4.441, 10.42], [1.53, 4.44, 10.452], [6.163, 1.768, 10.454], [-3.072, 7.118, 10.435], [0.001, 1.736, 12.827], [4.612, 4.406, 12.819], [6.149, 1.751, 12.913], [1.54, 4.543, 12.916], [-2.965, 7.04, 12.88], [-1.529, 4.16, 13.019], [3.397, 7.146, 12.952], [2.813, 1.95, 12.954], [0.03, 7.135, 13.173], [-2.316, 5.954, 15.315], [2.358, 5.817, 15.317], [4.58, 1.857, 15.247], [0.112, 1.793, 15.461], [4.624, 7.141, 16.357], [6.94, 3.2, 15.846], [0.055, 7.187, 16.173], [2.348, 3.227, 16.295], [-0.043, 4.519, 17.09], [2.379, 0.52, 17.189], [4.705, 4.464, 17.172], [6.924, 0.586, 17.1], [4.635, 7.136, 19.186], [6.935, 3.19, 19.005], [0.099, 7.168, 19.047], [2.36, 3.216, 19.153], [6.95, 0.496, 19.986], [4.639, 4.494, 20.068], [2.407, 0.49, 19.982], [0.03, 4.573, 19.972], [-2.276, 5.875, 21.095], [0.052, 1.877, 20.763], [2.315, 5.808, 21.295], [4.67, 1.766, 21.102]]}, "structure_relaxed_in_r2scan": {"lattice_angstrom": [[9.227, 0.0, 0.0], [-4.614, 7.991, 0.0], [1.2, 2.873, 35.576]], "species": ["In", "In", "In", "In", "Au", "Au", "Au", "Au", "In", "In", "In", "Si", "Si", "Si", "Si", "Si", "Si", "C", "C", "C", "C", "C", "C", "C", "C", "C", "Si", "Si", "Si", "Si", "Si", "Si", "Si", "Si", "Si", "C", "C", "C", "C", "C", "C", "C", "C", "C", "Si", "Si", "Si", "Si", "Si", "Si", "Si", "Si", "Si", "C", "C", "C", "C", "C", "C", "C", "C", "C", "Si", "Si", "Si", "Si", "Si", "Si", "Si", "Si", "Si", "C", "C", "C", "C", "C", "C", "C", "C", "C", "Si", "Si", "Si", "Si", "Si", "Si", "Si", "Si", "Si", "C", "C", "C", "C", "C", "C", "C", "C", "C", "Si", "Si", "Si", "Si", "Si", "Si", "Si", "Si", "Si", "C", "C", "C", "C", "C", "C", "C", "C", "C", "Si", "Si", "Si", "Si", "Si", "Si", "Si", "Si", "Si", "C", "C", "C", "C", "C", "C", "C", "C", "C", "Si", "Si", "Si", "Si", "Si", "Si", "Si", "Si", "Si", "C", "C", "C", "C", "C", "C", "C", "C", "C", "Si", "Si", "Si", "Si", "Si", "Si", "Si", "Si", "Si", "Au", "Au", "Au", "Au", "Au", "In", "In", "In", "In", "In", "In", "In", "In", "Au", "Au", "Au", "Au", "In", "In", "In", "In", "In", "In", "In", "In", "Au", "Au", "Au", "Au", "In", "In", "In", "In"], "cartesian_positions_angstrom": [[-1.398, 1.79, -12.678], [1.174, 5.654, -12.714], [5.793, 5.577, -12.762], [3.544, 1.505, -12.815], [3.504, 7.056, -12.096], [-1.095, 6.89, -11.568], [5.502, 3.081, -11.294], [0.705, 3.179, -11.302], [3.037, 1.953, -10.083], [-1.535, 4.463, -10.165], [-3.386, 7.248, -10.077], [2.948, 6.951, -9.715], [4.272, 4.635, -9.734], [-0.304, 1.51, -9.739], [0.485, 7.175, -9.735], [6.391, 1.408, -9.716], [1.79, 4.712, -9.701], [-0.014, 1.759, -7.879], [3.074, 1.773, -7.856], [4.597, 4.439, -7.874], [-1.535, 4.44, -7.9], [6.163, 1.752, -7.868], [1.545, 4.442, -7.854], [0.038, 7.104, -7.894], [3.089, 7.088, -7.825], [-3.078, 7.095, -7.836], [1.542, 0.872, -7.263], [-1.536, 6.211, -7.308], [6.162, 3.554, -7.303], [3.078, 3.536, -7.226], [4.609, 0.89, -7.257], [-0.017, 3.551, -7.287], [4.643, 6.208, -7.219], [7.693, 0.881, -7.195], [1.542, 6.207, -7.188], [1.54, 6.213, -5.32], [4.612, 0.885, -5.355], [3.075, 3.547, -5.337], [4.616, 6.21, -5.332], [7.691, 0.882, -5.323], [6.152, 3.549, -5.378], [-1.526, 6.216, -5.376], [1.537, 0.889, -5.354], [0.001, 3.547, -5.37], [3.082, 7.097, -4.709], [6.146, 1.779, -4.728], [4.618, 4.433, -4.726], [-3.065, 7.102, -4.734], [0.007, 1.778, -4.725], [-1.536, 4.441, -4.745], [-0.007, 7.104, -4.724], [3.074, 1.77, -4.725], [1.534, 4.43, -4.722], [3.076, 7.103, -2.836], [6.152, 1.776, -2.836], [4.614, 4.44, -2.836], [-3.076, 7.103, -2.836], [0.0, 1.776, -2.836], [-1.538, 4.44, -2.836], [0.0, 7.103, -2.836], [3.076, 1.776, -2.836], [1.538, 4.44, -2.836], [0.0, 0.0, -2.205], [7.69, 2.664, -2.205], [6.152, 5.327, -2.205], [-1.538, 7.991, -2.205], [1.538, 2.664, -2.205], [0.0, 5.327, -2.205], [1.538, 7.991, -2.205], [4.614, 2.664, -2.205], [3.076, 5.327, -2.205], [0.0, 0.0, -0.312], [7.69, 2.664, -0.312], [6.152, 5.327, -0.312], [-1.538, 7.991, -0.312], [1.538, 2.664, -0.312], [0.0, 5.327, -0.312], [1.538, 7.991, -0.312], [4.614, 2.664, -0.312], [3.076, 5.327, -0.312], [3.076, 7.103, 0.312], [6.152, 1.776, 0.312], [4.614, 4.44, 0.312], [-3.076, 7.103, 0.312], [0.0, 1.776, 0.312], [-1.538, 4.44, 0.312], [0.0, 7.103, 0.312], [3.076, 1.776, 0.312], [1.538, 4.44, 0.312], [3.076, 7.103, 2.199], [6.152, 1.776, 2.199], [4.614, 4.44, 2.199], [-3.076, 7.103, 2.199], [0.0, 1.776, 2.199], [-1.538, 4.44, 2.199], [0.0, 7.103, 2.199], [3.076, 1.776, 2.199], [1.538, 4.44, 2.199], [1.538, 6.215, 2.83], [4.614, 0.888, 2.83], [3.076, 3.552, 2.83], [4.614, 6.215, 2.83], [7.69, 0.888, 2.83], [6.152, 3.552, 2.83], [-1.538, 6.215, 2.83], [1.538, 0.888, 2.83], [0.0, 3.552, 2.83], [1.538, 6.213, 4.724], [4.613, 0.885, 4.726], [3.076, 3.55, 4.727], [4.614, 6.214, 4.728], [7.69, 0.885, 4.726], [6.152, 3.549, 4.728], [-1.535, 6.214, 4.726], [1.54, 0.885, 4.726], [0.0, 3.551, 4.725], [3.074, 7.101, 5.35], [6.151, 1.772, 5.35], [4.614, 4.438, 5.351], [-3.073, 7.1, 5.349], [0.0, 1.775, 5.346], [-1.537, 4.439, 5.35], [0.002, 7.101, 5.351], [3.077, 1.774, 5.351], [1.538, 4.439, 5.347], [-0.001, 1.774, 7.233], [1.536, 4.44, 7.236], [6.15, 1.769, 7.241], [-3.072, 7.098, 7.239], [0.002, 7.101, 7.245], [-1.538, 4.438, 7.244], [3.076, 7.1, 7.243], [3.079, 1.774, 7.244], [4.614, 4.438, 7.245], [1.535, 2.666, 7.862], [7.686, 2.658, 7.867], [-4.608, 7.989, 7.864], [0.001, 5.326, 7.874], [1.537, 7.988, 7.878], [-1.536, 7.986, 7.874], [6.151, 5.327, 7.874], [3.071, 5.322, 7.868], [4.618, 2.661, 7.873], [7.681, 2.653, 9.759], [1.529, 2.67, 9.752], [-4.607, 7.988, 9.754], [-0.003, 5.324, 9.785], [1.534, 7.987, 9.793], [-1.537, 7.985, 9.781], [-3.082, 5.331, 9.788], [3.065, 5.319, 9.779], [4.62, 2.661, 9.785], [-1.541, 4.426, 10.382], [3.085, 7.105, 10.374], [3.062, 1.778, 10.364], [-0.005, 1.773, 10.392], [-0.004, 7.096, 10.422], [4.607, 4.44, 10.386], [1.525, 4.429, 10.429], [6.159, 1.768, 10.434], [-3.079, 7.113, 10.431], [0.019, 1.788, 12.795], [4.587, 4.435, 12.79], [6.071, 1.734, 12.873], [1.544, 4.539, 12.866], [-2.962, 7.066, 12.864], [-1.621, 4.136, 13.003], [3.419, 7.204, 12.983], [2.851, 1.945, 12.956], [0.028, 7.08, 13.14], [-2.237, 5.959, 15.305], [2.285, 5.786, 15.281], [4.614, 1.864, 15.291], [0.105, 1.866, 15.448], [4.629, 7.153, 16.142], [6.961, 3.224, 15.978], [0.083, 7.208, 16.245], [2.372, 3.21, 16.343], [-0.007, 4.514, 17.158], [2.378, 0.505, 17.175], [4.716, 4.5, 17.17], [6.995, 0.566, 17.113], [4.651, 7.165, 19.034], [6.898, 3.191, 19.015], [0.087, 7.201, 19.075], [2.34, 3.248, 19.17], [7.001, 0.496, 19.993], [4.637, 4.538, 20.02], [2.419, 0.508, 19.954], [-0.031, 4.577, 20.017], [-2.31, 5.89, 21.103], [0.108, 1.867, 20.784], [2.318, 5.814, 21.292], [4.698, 1.778, 21.093]]}}, {"contact_face": "(111)", "contact_strains_percent": [1.1, 1.1], "area_angstrom2": 57.4, "formula": "C56Au10In20Si60", "electron_barrier_eV": 1.46, "hole_barrier_eV": 1.68, "interface_energy_J_per_m2": 2.06, "rough_electron_barrier_at_the_opposite_face_eV": 2.17, "k_mesh": [4, 4, 1], "largest_force_eV_per_angstrom": 0.076, "relaxation_settled": true, "thickest_mixed_layer_angstrom": 0.0, "contact_atoms": 30, "contact_atoms_over_3.6_angstrom_from_the_semiconductors": 18, "structure_from_the_learned_potential": {"lattice_angstrom": [[-1.538, 7.991, 0.0], [-6.152, -5.327, 0.0], [-2.358, 0.936, 34.099]], "species": ["In", "In", "In", "In", "Au", "In", "In", "Au", "Si", "Si", "Si", "Si", "C", "C", "C", "C", "C", "C", "C", "Si", "Si", "Si", "Si", "Si", "Si", "Si", "C", "C", "C", "C", "C", "C", "C", "Si", "Si", "Si", "Si", "Si", "Si", "Si", "C", "C", "C", "C", "C", "C", "C", "Si", "Si", "Si", "Si", "Si", "Si", "Si", "C", "C", "C", "C", "C", "C", "C", "Si", "Si", "Si", "Si", "Si", "Si", "Si", "C", "C", "C", "C", "C", "C", "C", "Si", "Si", "Si", "Si", "Si", "Si", "Si", "C", "C", "C", "C", "C", "C", "C", "Si", "Si", "Si", "Si", "Si", "Si", "Si", "C", "C", "C", "C", "C", "C", "C", "Si", "Si", "Si", "Si", "Si", "Si", "Si", "C", "C", "C", "C", "C", "C", "C", "Si", "Si", "Si", "Si", "Si", "Si", "Si", "Au", "Au", "In", "In", "In", "In", "In", "In", "In", "In", "Au", "Au", "Au", "In", "In", "In", "In", "In", "In", "Au", "Au", "Au"], "cartesian_positions_angstrom": [[-3.636, -0.916, -13.193], [-2.084, 3.364, -12.84], [-6.524, 1.903, -12.781], [-4.938, -3.355, -11.531], [-3.87, 5.789, -11.119], [-1.398, 4.606, -10.15], [-4.422, -0.368, -10.143], [-6.268, 1.964, -10.043], [-1.156, -0.639, -9.717], [-4.446, 3.854, -9.724], [-0.572, 1.679, -9.699], [-3.008, 1.911, -9.676], [-4.61, 4.392, -7.907], [-1.516, -0.879, -7.876], [-4.603, -0.883, -7.887], [-6.195, -3.55, -7.874], [-1.541, 4.442, -7.85], [-6.157, 1.776, -7.826], [-3.072, 1.77, -7.794], [-3.082, -1.787, -7.336], [-6.146, -1.754, -7.295], [-6.172, 3.54, -7.273], [-1.521, 6.198, -7.245], [-4.629, 0.876, -7.245], [-3.05, 3.556, -7.225], [-1.549, 0.878, -7.186], [-1.538, 0.883, -5.315], [-3.074, 3.554, -5.333], [-6.147, -1.778, -5.366], [-1.538, 6.215, -5.34], [-3.069, -1.784, -5.393], [-4.616, 0.886, -5.339], [-6.157, 3.56, -5.361], [-6.148, -3.545, -4.725], [-1.53, 4.439, -4.728], [-4.61, -0.894, -4.743], [-6.154, 1.779, -4.73], [-1.54, -0.901, -4.727], [-3.083, 1.776, -4.718], [-4.616, 4.443, -4.736], [-6.152, -3.552, -2.836], [-1.538, 4.44, -2.836], [-4.614, -0.888, -2.836], [-6.152, 1.776, -2.836], [-1.538, -0.888, -2.836], [-3.076, 1.776, -2.836], [-4.614, 4.44, -2.836], [-4.614, -2.664, -2.205], [-6.152, 0.0, -2.205], [-3.076, 0.0, -2.205], [-4.614, 2.664, -2.205], [0.0, 0.0, -2.205], [-1.538, 2.664, -2.205], [-3.076, 5.327, -2.205], [-4.614, -2.664, -0.312], [-6.152, 0.0, -0.312], [-3.076, 0.0, -0.312], [-4.614, 2.664, -0.312], [0.0, 0.0, -0.312], [-1.538, 2.664, -0.312], [-3.076, 5.327, -0.312], [-6.152, -3.552, 0.312], [-1.538, 4.44, 0.312], [-4.614, -0.888, 0.312], [-6.152, 1.776, 0.312], [-1.538, -0.888, 0.312], [-3.076, 1.776, 0.312], [-4.614, 4.44, 0.312], [-6.152, -3.552, 2.199], [-1.538, 4.44, 2.199], [-4.614, -0.888, 2.199], [-6.152, 1.776, 2.199], [-1.538, -0.888, 2.199], [-3.076, 1.776, 2.199], [-4.614, 4.44, 2.199], [-1.538, 0.888, 2.83], [-3.076, 3.552, 2.83], [-6.152, -1.776, 2.83], [-1.538, 6.215, 2.83], [-3.076, -1.776, 2.83], [-4.614, 0.888, 2.83], [-6.152, 3.552, 2.83], [-1.536, 0.89, 4.729], [-3.076, 3.552, 4.729], [-6.15, -1.774, 4.728], [-1.537, 6.216, 4.728], [-3.074, -1.775, 4.728], [-4.613, 0.888, 4.73], [-6.151, 3.553, 4.728], [-6.149, -3.549, 5.35], [-1.538, 4.44, 5.347], [-4.612, -0.889, 5.349], [-6.151, 1.777, 5.348], [-1.537, -0.886, 5.348], [-3.075, 1.776, 5.349], [-4.615, 4.441, 5.351], [-1.538, -0.884, 7.241], [-6.151, 1.779, 7.241], [-1.539, 4.441, 7.24], [-4.611, -0.89, 7.242], [-3.075, 1.777, 7.243], [-4.617, 4.442, 7.245], [-6.147, -3.546, 7.245], [-7.69, 2.669, 7.866], [-6.147, -0.001, 7.862], [-3.08, 5.33, 7.868], [-4.611, 2.667, 7.872], [-1.536, 2.665, 7.868], [-3.078, 0.001, 7.873], [-4.61, -2.66, 7.889], [-6.146, -0.003, 9.751], [-3.083, 5.33, 9.76], [-0.006, 0.01, 9.763], [-4.611, 2.666, 9.769], [-1.535, 2.663, 9.77], [-3.082, 0.001, 9.774], [-4.608, -2.657, 9.799], [-6.16, 1.771, 10.371], [-1.538, 4.452, 10.365], [-1.536, -0.883, 10.392], [-3.071, 1.777, 10.399], [-6.154, -3.549, 10.421], [-4.606, 4.434, 10.453], [-4.617, -0.875, 10.446], [-4.527, 4.322, 12.926], [-4.724, -0.733, 12.926], [-6.207, 1.858, 13.004], [-1.586, 4.401, 13.006], [-1.85, -1.084, 13.047], [-5.818, -3.341, 13.163], [-3.134, 1.758, 13.145], [-1.391, 0.664, 15.434], [-4.342, 4.268, 15.599], [-5.938, -0.089, 15.428], [-3.863, 1.591, 16.49], [-5.469, -2.845, 16.15], [-2.344, 6.093, 16.468], [-6.434, 2.529, 17.2], [-1.79, 3.386, 17.195], [-3.475, -1.091, 17.291], [-3.744, 1.61, 19.379], [-5.463, -2.859, 19.218], [-2.437, 6.05, 19.234], [-6.364, 2.578, 20.001], [-1.816, 3.449, 19.996], [-3.468, -1.084, 20.168]]}, "structure_relaxed_in_r2scan": {"lattice_angstrom": [[-1.538, 7.991, 0.0], [-6.152, -5.327, 0.0], [-2.354, 0.956, 34.102]], "species": ["In", "In", "In", "In", "Au", "In", "In", "Au", "Si", "Si", "Si", "Si", "C", "C", "C", "C", "C", "C", "C", "Si", "Si", "Si", "Si", "Si", "Si", "Si", "C", "C", "C", "C", "C", "C", "C", "Si", "Si", "Si", "Si", "Si", "Si", "Si", "C", "C", "C", "C", "C", "C", "C", "Si", "Si", "Si", "Si", "Si", "Si", "Si", "C", "C", "C", "C", "C", "C", "C", "Si", "Si", "Si", "Si", "Si", "Si", "Si", "C", "C", "C", "C", "C", "C", "C", "Si", "Si", "Si", "Si", "Si", "Si", "Si", "C", "C", "C", "C", "C", "C", "C", "Si", "Si", "Si", "Si", "Si", "Si", "Si", "C", "C", "C", "C", "C", "C", "C", "Si", "Si", "Si", "Si", "Si", "Si", "Si", "C", "C", "C", "C", "C", "C", "C", "Si", "Si", "Si", "Si", "Si", "Si", "Si", "Au", "Au", "In", "In", "In", "In", "In", "In", "In", "In", "Au", "Au", "Au", "In", "In", "In", "In", "In", "In", "Au", "Au", "Au"], "cartesian_positions_angstrom": [[-3.602, -0.952, -13.201], [-2.094, 3.352, -12.9], [-6.526, 1.889, -12.76], [-4.914, -3.345, -11.499], [-3.813, 5.785, -11.156], [-1.398, 4.579, -10.118], [-4.388, -0.409, -10.103], [-6.252, 1.907, -10.027], [-1.176, -0.624, -9.715], [-4.425, 3.881, -9.73], [-0.58, 1.708, -9.702], [-3.034, 1.91, -9.672], [-4.611, 4.398, -7.915], [-1.516, -0.873, -7.878], [-4.603, -0.88, -7.882], [-6.202, -3.543, -7.881], [-1.547, 4.451, -7.842], [-6.153, 1.774, -7.826], [-3.074, 1.777, -7.792], [-3.078, -1.785, -7.327], [-6.151, -1.75, -7.284], [-6.173, 3.544, -7.279], [-1.525, 6.207, -7.238], [-4.626, 0.88, -7.233], [-3.057, 3.56, -7.212], [-1.549, 0.883, -7.176], [-1.54, 0.884, -5.313], [-3.077, 3.556, -5.328], [-6.151, -1.776, -5.364], [-1.539, 6.217, -5.339], [-3.071, -1.782, -5.39], [-4.618, 0.888, -5.336], [-6.16, 3.562, -5.366], [-6.149, -3.544, -4.724], [-1.532, 4.441, -4.726], [-4.611, -0.894, -4.739], [-6.155, 1.782, -4.73], [-1.541, -0.899, -4.725], [-3.084, 1.777, -4.716], [-4.618, 4.446, -4.734], [-6.152, -3.552, -2.836], [-1.538, 4.44, -2.836], [-4.614, -0.888, -2.836], [-6.152, 1.776, -2.836], [-1.538, -0.888, -2.836], [-3.076, 1.776, -2.836], [-4.614, 4.44, -2.836], [-4.614, -2.664, -2.205], [-6.152, 0.0, -2.205], [-3.076, 0.0, -2.205], [-4.614, 2.664, -2.205], [0.0, 0.0, -2.205], [-1.538, 2.664, -2.205], [-3.076, 5.327, -2.205], [-4.614, -2.664, -0.312], [-6.152, 0.0, -0.312], [-3.076, 0.0, -0.312], [-4.614, 2.664, -0.312], [0.0, 0.0, -0.312], [-1.538, 2.664, -0.312], [-3.076, 5.327, -0.312], [-6.152, -3.552, 0.312], [-1.538, 4.44, 0.312], [-4.614, -0.888, 0.312], [-6.152, 1.776, 0.312], [-1.538, -0.888, 0.312], [-3.076, 1.776, 0.312], [-4.614, 4.44, 0.312], [-6.152, -3.552, 2.199], [-1.538, 4.44, 2.199], [-4.614, -0.888, 2.199], [-6.152, 1.776, 2.199], [-1.538, -0.888, 2.199], [-3.076, 1.776, 2.199], [-4.614, 4.44, 2.199], [-1.538, 0.888, 2.83], [-3.076, 3.552, 2.83], [-6.152, -1.776, 2.83], [-1.538, 6.215, 2.83], [-3.076, -1.776, 2.83], [-4.614, 0.888, 2.83], [-6.152, 3.552, 2.83], [-1.539, 0.89, 4.73], [-3.079, 3.553, 4.73], [-6.153, -1.774, 4.728], [-1.539, 6.217, 4.728], [-3.077, -1.776, 4.728], [-4.615, 0.889, 4.73], [-6.153, 3.553, 4.729], [-6.151, -3.548, 5.35], [-1.54, 4.441, 5.348], [-4.614, -0.888, 5.349], [-6.153, 1.778, 5.349], [-1.54, -0.886, 5.347], [-3.078, 1.778, 5.351], [-4.618, 4.441, 5.352], [-1.542, -0.886, 7.241], [-6.153, 1.779, 7.245], [-1.542, 4.442, 7.242], [-4.614, -0.888, 7.245], [-3.078, 1.778, 7.247], [-4.619, 4.44, 7.25], [-6.15, -3.545, 7.246], [-7.695, 2.669, 7.862], [-6.151, -0.001, 7.864], [-3.082, 5.328, 7.87], [-4.614, 2.665, 7.879], [-1.538, 2.665, 7.871], [-3.079, 0.001, 7.871], [-4.613, -2.66, 7.889], [-6.146, -0.006, 9.763], [-3.082, 5.324, 9.771], [-0.006, 0.007, 9.769], [-4.612, 2.661, 9.79], [-1.534, 2.664, 9.782], [-3.076, -0.003, 9.778], [-4.606, -2.659, 9.807], [-6.165, 1.768, 10.367], [-1.538, 4.449, 10.377], [-1.534, -0.892, 10.38], [-3.067, 1.768, 10.404], [-6.148, -3.551, 10.413], [-4.608, 4.433, 10.454], [-4.61, -0.88, 10.431], [-4.538, 4.327, 12.916], [-4.741, -0.715, 12.885], [-6.171, 1.883, 13.002], [-1.608, 4.4, 13.012], [-1.83, -1.096, 13.027], [-5.877, -3.326, 13.112], [-3.095, 1.734, 13.1], [-1.33, 0.689, 15.408], [-4.365, 4.278, 15.589], [-5.946, -0.122, 15.415], [-3.863, 1.602, 16.389], [-5.46, -2.824, 16.235], [-2.374, 6.072, 16.416], [-6.452, 2.499, 17.193], [-1.802, 3.396, 17.22], [-3.442, -1.069, 17.256], [-3.731, 1.596, 19.253], [-5.433, -2.87, 19.158], [-2.376, 6.02, 19.215], [-6.369, 2.549, 19.978], [-1.797, 3.394, 20.019], [-3.42, -1.078, 20.085]]}}], "notes_on_the_results": {"notes": ["the search could add or remove atoms at the chemical potentials given, as if from a reservoir, and the interface energy includes what that gained; had the two crystals been their only source, with pure elements left over, the same cells would give 2.30 J/m², or less if those elements reacted in turn"]}, "run_times": ["structure search with the learned potential PET-MAD, 2 runs (146 to 194 atoms): 863 to 1,663 s each on 16 vCPUs (AMD EPYC).", "r²SCAN relaxation in our DFT code, 2 runs (146 to 194 atoms): 67 to 150 s each on 16 vCPUs (AMD EPYC, Intel Xeon).", "r²SCAN single point in our DFT code (194 atoms): 688 s on 16 vCPUs (AMD EPYC).", "r²SCAN single point in our DFT code (146 atoms): 105 s on 16 vCPUs (AMD EPYC)."]}